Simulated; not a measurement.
{"formula": "C12H22Si2", "space_group": "P2_1/c", "property": "band gap under pressure", "method": {"name": "r²SCAN+rVV10, from cells of slightly less and more volume with the shape and atoms relaxed, at 0 K", "program": "dft", "known_error": "In our tests of r²SCAN on nine mostly stiff crystals without moments, the gap's dE/d ln V was on average 1.0 eV from the measured one and its dE/dP 7 meV per GPa, though a soft crystal's error per GPa can be many times that."}, "notes": ["Its molecules, chains or layers are only weakly bound to one another, so the modulus, and any slope per GPa, is rough.", "The remaining notes are on the crystal's structure and ground state.", "In a crystal of molecules, the gap in r²SCAN+rVV10 was typically 35 to 45% narrower than by G₀W₀ in our tests."], "caution": "Some of these results are doubtful; see the notes after them.", "values": {"gap_slope_with_pressure_meV_per_GPa": -89.2, "gap_slope_with_log_volume_eV": 0.8, "least_direct_gap_slope_with_log_volume_eV": 0.56, "hydrostatic_bulk_modulus_GPa": 9.0}, "structure": {"cell": {"a": 6.4, "b": 10.296, "c": 11.477, "beta": 117.49}, "sites": [["Si", "4e", 0.1043, 0.2214, 0.2288], ["C", "4e", 0.0412, 0.096, 0.0978], ["C", "4e", 0.1647, 0.7519, 0.2511], ["C", "4e", 0.1847, 0.546, 0.4804], ["C", "4e", 0.1961, 0.1231, 0.6811], ["C", "4e", 0.2245, 0.0477, 0.0757], ["C", "4e", 0.3469, 0.1605, 0.3873], ["H", "4e", 0.0608, 0.0884, 0.586], ["H", "4e", 0.1279, 0.6736, 0.6764], ["H", "4e", 0.2223, 0.6647, 0.2197], ["H", "4e", 0.2216, 0.049, 0.7547], ["H", "4e", 0.3104, 0.7133, 0.8424], ["H", "4e", 0.3329, 0.5816, 0.4678], ["H", "4e", 0.3035, 0.0659, 0.4137], ["H", "4e", 0.3611, 0.133, 0.6754], ["H", "4e", 0.4029, 0.083, 0.1352], ["H", "4e", 0.3725, 0.2288, 0.4657], ["H", "4e", 0.5141, 0.1513, 0.3837]], "relaxed_in": "r²SCAN+rVV10", "starting_structure": "a measured one from the Crystallography Open Database"}, "ground_state": {"method": "r²SCAN+rVV10", "program": "dft", "energy_above_hull_meV_per_atom": 77, "band_gap_eV": 4.55, "magnetic_order": "none"}, "notes_on_the_results": {"notes": ["With 2% less and more volume (steps of 0.02 in ln V), and the shape and atoms relaxed, the pressure changes by +0.20 and −0.16 GPa, which is a bulk modulus of 9.0 GPa. Each 1% of volume changes a by 0.42%, b by 0.27% and c by 0.27%, and the angles too.", "The r²SCAN+rVV10 gap changes by −17 meV when squeezed and by +15 meV when stretched, so dE/d ln V is 0.80 eV and dE/dP is −89.2 meV per GPa.", "The least direct gap changes by −12 meV when squeezed and by +11 meV when stretched, so its dE/d ln V is 0.56 eV and its dE/dP is −62.0 meV per GPa.", "A slope of under 1 eV in the volume is within the method's error, so even its sign is unsure.", "The remaining notes are on the crystal's structure and ground state.", "Its volume ends 6% smaller than in the measured structure from which it began. The calculation leaves out thermal and zero-point expansion."]}, "run_times": {"this_property": ["r²SCAN+rVV10 relaxation in a fixed cell, 9 runs (72 atoms, 60 k-points): from 11 s (2 steps) to 84 s (7 steps) on 16 vCPUs, summing to 4.7 min.", "r²SCAN+rVV10 single point with band energies, 3 runs (72 atoms, 16 k-points, bands at 57 k-points): 11 to 29 s each on 16 vCPUs, summing to 62 s.", "Together these used 92 vCPU-minutes."]}}